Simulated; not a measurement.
{"series": "Capture at the (+3/+2) level of defects on a site of N in wurtzite GaN", "what_changes": "the atom that is put in", "about": "These values are gathered from the members' own records, and the series may have further members that aren't given here. A pair of members is compared in the methods that have both. The methods disagree on it if two put it in opposite orders, each by more than any stated margin, and it's otherwise too close to tell if one is within that margin. Signs are counted likewise. A percentage is null where the mean size is within the margin. Agreement between methods doesn't show that they're right.", "quantities": [{"quantity": "the level above the valence band, in eV", "methods_and_checks": ["DFT, in supercells of 120 to 224 sites, with the screened hybrid HSE06, r²SCAN with 1/ε∞ of exact exchange (DD-r²SCAN), the middle-range hybrid HISS and plain r²SCAN. Each has its own band edges and its own curves, along the line between the two charges' minima. A small v is a vacancy. HSE06's levels passed their lab check, missing 55 measured ones, mostly in Si, Ge and GaN, by 0.13 eV on average (10% of the gap), while HISS's and r²SCAN's failed it. HSE06's differences within a host missed by 0.14 eV, nearly their own mean size, its only three in oxides were about 0.4 eV too shallow, and no gate oxide or silicon nitride was checked."], "members": [{"member": "v_N", "note": "+2 is never the stable charge. It's outside the gap in r²SCAN.", "HSE06": 0.49, "DD-r²SCAN": 0.7}, {"member": "Si_N", "note": "+3 is never the stable charge. +2 is never the stable charge. Its own record has further notes. In Si_N(+3), Si has left its site. In Si_N(+2), Si has left its site. The search for starts, in HSE06 or r²SCAN, met a state well under its own lowest Si_N(+3), at this charge or another, in which the host had rearranged further or another defect had formed. That state wasn't taken as a start. The search for starts, in HSE06 or r²SCAN, met a state well under its own lowest Si_N(+2), at this charge or another, in which the host had rearranged further or another defect had formed. That state wasn't taken as a start.", "HSE06": 1.48, "DD-r²SCAN": 1.63, "HISS": 1.83, "r²SCAN": 0.84}, {"member": "Ga_N", "note": "+3 is never the stable charge. Its own record has further notes.", "HSE06": 1.05, "DD-r²SCAN": 1.17, "HISS": 1.37, "r²SCAN": 0.31}, {"member": "Ge_N", "note": "+3 is never the stable charge. Its own record has further notes. It's outside the gap in r²SCAN. The search for starts, in HSE06 or r²SCAN, met a state well under its own lowest Ge_N(+3), at this charge or another, in which the host had rearranged further or another defect had formed. That state wasn't taken as a start.", "HSE06": 0.24, "DD-r²SCAN": 0.35, "HISS": 0.56, "r²SCAN": -0.49}, {"member": "Sb_N", "note": "Its own record has further notes. It's outside the gap in r²SCAN.", "DD-r²SCAN": 0.3, "HISS": 0.53}]}, {"quantity": "the mean of the two charges' relaxation energies, in eV", "methods_and_checks": ["DFT, in supercells of 120 to 224 sites, with the screened hybrid HSE06, r²SCAN with 1/ε∞ of exact exchange (DD-r²SCAN), the middle-range hybrid HISS and plain r²SCAN. Each has its own band edges and its own curves, along the line between the two charges' minima. A small v is a vacancy. These missed their lab check: 20 in HSE06, mostly in GaN, were too large by 0.17 eV on average (53% of their mean), as an offset and not a factor, though changes within a host were good to 28%."], "members": [{"member": "v_N", "note": "+2 is never the stable charge.", "HSE06": 0.9, "HISS": 0.96, "r²SCAN": 0.8}, {"member": "Si_N", "note": "+3 is never the stable charge. +2 is never the stable charge. Its own record has further notes. In Si_N(+3), Si has left its site. In Si_N(+2), Si has left its site.", "HSE06": 0.64, "DD-r²SCAN": 0.65, "HISS": 0.69, "r²SCAN": 0.58}, {"member": "Ga_N", "note": "+3 is never the stable charge. Its own record has further notes.", "HSE06": 1.13, "DD-r²SCAN": 1.17, "HISS": 1.28, "r²SCAN": 1.03}, {"member": "Ge_N", "note": "+3 is never the stable charge. Its own record has further notes. r²SCAN's rests on an extended curve.", "HSE06": 1.58, "DD-r²SCAN": 1.64, "HISS": 1.86, "r²SCAN": 1.37}, {"member": "Sb_N", "note": "Its own record has further notes. r²SCAN's rests on an extended curve.", "HSE06": 1.33, "DD-r²SCAN": 1.33, "HISS": 1.55, "r²SCAN": 1.09}]}, {"quantity": "the classical barrier to capturing an electron, in eV, where the level is in the gap and the curves give one under 2.5", "methods_and_checks": ["DFT, in supercells of 120 to 224 sites, with the screened hybrid HSE06, r²SCAN with 1/ε∞ of exact exchange (DD-r²SCAN), the middle-range hybrid HISS and plain r²SCAN. Each has its own band edges and its own curves, along the line between the two charges' minima. A small v is a vacancy. These missed their lab check: half of 16 in HSE06 were 0.12 to 2.3 eV where the measured activation energy is under 0.09, so a high one doesn't show that the real capture is slow."], "members": [{"member": "v_N", "note": "+2 is never the stable charge. HSE06's, DD-r²SCAN's and HISS's rest on an extended curve."}, {"member": "Si_N", "note": "+3 is never the stable charge. +2 is never the stable charge. Its own record has further notes. In Si_N(+3), Si has left its site. In Si_N(+2), Si has left its site. HSE06's, HISS's and r²SCAN's rest on an extended curve."}, {"member": "Ga_N", "note": "+3 is never the stable charge. Its own record has further notes. HSE06's, DD-r²SCAN's, HISS's and r²SCAN's rest on an extended curve."}, {"member": "Ge_N", "note": "+3 is never the stable charge. Its own record has further notes. HSE06's and DD-r²SCAN's rest on an extended curve."}, {"member": "Sb_N", "note": "Its own record has further notes. HSE06's rests on an extended curve."}]}, {"quantity": "the classical barrier to capturing a hole, in eV, where the level is in the gap and the curves give one under 2.5", "methods_and_checks": ["DFT, in supercells of 120 to 224 sites, with the screened hybrid HSE06, r²SCAN with 1/ε∞ of exact exchange (DD-r²SCAN), the middle-range hybrid HISS and plain r²SCAN. Each has its own band edges and its own curves, along the line between the two charges' minima. A small v is a vacancy. These missed their lab check: half of 16 in HSE06 were 0.12 to 2.3 eV where the measured activation energy is under 0.09, so a high one doesn't show that the real capture is slow."], "members": [{"member": "v_N", "note": "+2 is never the stable charge.", "HSE06": 0.04, "DD-r²SCAN": 0.01, "HISS": 0.0}, {"member": "Si_N", "note": "+3 is never the stable charge. +2 is never the stable charge. Its own record has further notes. In Si_N(+3), Si has left its site. In Si_N(+2), Si has left its site.", "r²SCAN": 0.04}, {"member": "Ga_N", "note": "+3 is never the stable charge. Its own record has further notes. HSE06's rests on an extended curve.", "HSE06": 0.08}, {"member": "Ge_N", "note": "+3 is never the stable charge. Its own record has further notes. DD-r²SCAN's rests on an extended curve."}, {"member": "Sb_N", "note": "Its own record has further notes."}]}]}